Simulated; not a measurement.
{"formula": "BaPtAl4", "space_group": "Pmma", "property": "orbital make-up of the electronic states", "method": {"name": "r²SCAN, with Löwdin's projections of the states", "program": "our DFT code", "known_error": "In our tests on 61 crystals, our DFT code and VASP agreed within 0.05 eV on a centre and 1 point on a share nine times in ten, but another choice of orbitals often changes a share by 10 to 60% of itself, and typically moves a centre by 0.1 eV, or by 0.3 for an early metal's d and 0.7 for a metal's p."}, "notes": ["Our DFT code projects the states on free atoms' orbitals, made orthogonal by Löwdin's method, and our own script averages over energy, so counts and shares are approximate.", "A shell's centre is the mean energy of the middle 80% of its filled states, over all its element's atoms, and its marks are the means around their 10% and 90% points. Its count includes its share of the bonds, so a formally empty shell has one too.", "Energies are from the Fermi level, and states are counted down to −12 eV, or −17 for Ba 5p and Al 3p. A shell may have gaps between its marks, so its centre is a mean and needn't be a level. Weight in a distant band can pull a mark far out, and the centre too.", "Densities of states are of both spins, and are converged to about 5%, except beside narrow peaks and in dips. Those at the Fermi level are averaged over about 0.1 eV, so beside a steep edge they take in its tail.", "The rest of the states lies in shells that aren't named, such as most elements' outer s, or in no orbital, as between the atoms. Most metals' empty p shells aren't projected on, so their neighbours' counts and shares take in part of that weight.", "The empty d shell of Ba is projected on for the shares, and not for the counts.", "The d shell of Ba is wide enough to take in part of the neighbours' states, so its weight at the Fermi level can be too high.", "These states are calculated without spin–orbit coupling, which would split Ba 5p and Pt 5d."], "values": {"filled_shells": {"Ba 5p": {"electrons_per_atom": 5.9, "centre_eV": -13.9, "lower_mark_eV": -14.1, "upper_mark_eV": -13.2}, "Pt 5d": {"electrons_per_atom": 9.0, "centre_eV": -5.0, "lower_mark_eV": -6.4, "upper_mark_eV": -2.9}, "Al 3p": {"electrons_per_atom": 2.3, "centre_eV": -3.61, "lower_mark_eV": -8.4, "upper_mark_eV": -0.9}}, "states_at_the_fermi_level_per_eV_per_atom": 0.22, "mean_states_per_eV_per_atom_in_ranges_from_the_fermi_level": {"−1.5 to 0 eV": 0.34, "−0.3 to 0 eV": 0.22, "0 to 0.3 eV": 0.26, "0 to 1.5 eV": 0.4}, "shares_at_the_fermi_level_percent": {"Al 3p": 48, "Ba 5d": 20, "Pt 5d": 8, "the rest": 24}, "states_at_the_fermi_level_per_eV_per_atom_of_its_element": {"Ba 5d": 0.28, "Pt 5d": 0.11, "Al 3p": 0.16}}, "structure": {"cell": {"a": 7.901, "b": 4.166, "c": 7.984}, "sites": [["Ba", "2e", 0.25, 0, 0.4088], ["Pt", "2e", 0.25, 0, 0.8328], ["Al", "2a", 0, 0, 0], ["Al", "2f", 0.25, 0.5, 0.0584], ["Al", "4j", 0.0666, 0.5, 0.7517]], "relaxed_in": "r²SCAN", "starting_structure": "a calculated one from the Alexandria database"}, "ground_state": {"method": "r²SCAN", "program": "our DFT code", "energy_above_hull_meV_per_atom": 54, "magnetic_order": "none"}, "notes_on_the_results": {"notes": ["Within 1.5 eV of the Fermi level the density of states, per eV and atom and averaged over about 0.1 eV, is highest (0.64) at the upper end of that range. Within 1.5 eV of the Fermi level it is lowest (0.20) at −0.40 eV."]}, "run_times": {"this_property": ["Our DFT code, r²SCAN single point with density of states, 2 runs (12 atoms, 225 k-points, 1,296-point k-mesh for the density of states): 15 to 16 s each on 16 vCPUs (AMD EPYC).", "Of these, the runs added for the analysis of the shells (methods run: r²SCAN) used 4.0 vCPU-minutes.", "Of these, the runs added for the analysis of the Fermi level (methods run: r²SCAN) used 4.3 vCPU-minutes.", "A calculation may also rest on runs that weren't added for it."]}}